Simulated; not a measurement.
{"formula": "PdPtSbO6", "space_group": "C2/c", "property": "altermagnetism and spin splitting", "method": {"name": "r²SCAN", "program": "dft", "known_error": "Its classing of a given order agreed with a second analysis for all 137 antiferromagnets in our tests, so it is as sure as the calculated order and structure."}, "notes": ["The values leave out spin–orbit coupling.", "The remaining notes are on the crystal's structure and ground state.", "r²SCAN can choose the wrong magnetic order, or give one to a crystal that really has none."], "caution": "The crystal's structure or ground state is in some doubt; see the notes after the results.", "structure": {"cell": {"a": 5.27, "b": 8.842, "c": 8.816, "beta": 92.99}, "sites": [["Pd", "4a", 0, 0, 0], ["Pt", "4e", 0, 0.329, 0.25], ["Sb", "4e", 0, 0.6632, 0.25], ["O", "8f", 0.1411, 0.4968, 0.1304], ["O", "8f", 0.1678, 0.1778, 0.6292], ["O", "8f", 0.1697, 0.1716, 0.1255]], "relaxed_in": "r²SCAN", "starting_structure": "a calculated one from the Alexandria database"}, "values": {"is_altermagnet": false, "largest_spin_moment_within_a_sphere_μB": 0.59, "best_other_order_less_best_altermagnet_meV_per_magnetic_atom": -12}, "ground_state": {"method": "r²SCAN", "program": "dft", "energy_above_hull_meV_per_atom": 62, "magnetic_order": "antiferromagnetic"}, "notes_on_the_results": {"notes": ["In the calculated order, spins are opposed in all of the Pd–Pd pairs at 4.41 Å and in all at 5.15 Å. The real crystal's pattern can be another.", "It isn't an altermagnet, since a translation takes one spin's atoms to the other's, which makes the two spins' bands the same at every k-point. Of the orders that were searched, the best altermagnet lies 12 meV per Pd higher.", "The remaining notes are on the crystal's structure and ground state.", "The crystal's relaxation began in space group P-31c with 18 atoms in the primitive cell, and didn't keep that symmetry.", "The ground state's band edges weren't searched for again with spin–orbit coupling, so its gap with that may be too wide.", "Without a U, the gap in r²SCAN of a compound with moments on an open d shell can be several times too narrow."]}}